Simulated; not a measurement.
{"formula": "CsBaPdO3", "space_group": "C2/m", "property": "refractive index and optical absorption", "method": {"name": "r²SCAN by independent particles, moved to HSE06's gap, without excitons, local fields, phonons or spin–orbit coupling", "program": "dft", "known_error": "Our tests don't cover a spectrum that fails its checks."}, "notes": ["Optical spectrum by independent particles, in the DFT code with r²SCAN, without excitons, local fields, phonons or spin–orbit coupling. Every transition is moved up by 0.82 eV, which makes the least direct gap 0.96 eV, as in HSE06. That is also its band gap.", "The remaining notes are on the crystal's structure and ground state.", "r²SCAN can choose the wrong magnetic order, or give one to a crystal that really has none."], "caution": "Some of these results are doubtful; see the notes after them.", "values": {"refractive_index_at_589_nm": null, "onset_of_direct_absorption_at_1_per_μm_eV": null}, "structure": {"cell": {"a": 14.257, "b": 4.057, "c": 8.422, "beta": 106.19}, "sites": [["Cs", "4i", 0.1423, 0, 0.0671], ["Ba", "4i", 0.1496, 0, 0.5789], ["Pd", "4i", 0.494, 0, 0.7189], ["O", "4i", 0.0055, 0, 0.3082], ["O", "4i", 0.351, 0, 0.6422], ["O", "4i", 0.3642, 0, 0.2135]], "relaxed_in": "r²SCAN", "starting_structure": "a calculated one from the Alexandria database"}, "ground_state": {"method": "r²SCAN", "program": "dft", "energy_above_hull_meV_per_atom": 81, "magnetic_order": "antiferromagnetic"}, "notes_on_the_results": {"notes": ["The unshifted direct gap is under 0.15 eV. The dipoles grow as one over that gap, and a shift doesn't shrink them, so the absorption near the edge can be far too high. So none of the figures in these notes is given as a value.", "The transition across r²SCAN's least direct gap is weak: its Kane energy 2|p|²/m is 0.03 eV, as a mean over polarisations. That is summed over the 2 transitions within about 0.03 eV of the lowest. The first one at that point whose mean Kane energy is 1 eV or more lies 1.70 eV higher. But absorption is strong just above that gap, from transitions at other k-points, so this one doesn't describe the edge, which is given no Kane energy.", "Averaged over polarisations, absorption reaches 1 per μm (10⁴ cm⁻¹) at 0.96 eV, which is at the band gap of 0.96 eV, and 10 per μm at 0.96 eV. At 589 nm (2.10 eV) it is 24 per μm.", "The polarisations' onsets lie close together: their spread, from where one reaches 1 per μm to where all do, is 0.02 eV.", "Up to 8 eV, the mean ε₂, smoothed by 0.1 eV, has 5 peaks, of which the lowest in energy and the most prominent are 51 at 1.0 eV, 6.7 at 2.2 eV, 4.4 at 3.2 eV and 4.0 at 6.6 eV.", "With the ions held, the mean permittivity is 14.97 in the static limit, for a long-wave index of 3.87 and a birefringence of 1.922. At 589 nm the mean refractive index is 2.90 (0.60 along c, 0.79 along b and 5.04 perpendicular to the bc plane), with a birefringence of 4.438. That photon's energy lies above the direct gap, so the index there is the real part of a complex one, and can change fast with the wavelength. The mean index doesn't rise from 656 nm to 486, where it is 1.88 and 1.67, so it has no Abbe number.", "Sunlight (AM1.5G) offers 50.3 mA/cm² above the band gap of 0.96 eV, of which a film 500 nm thick on a mirror, with no reflection at its front, absorbs 50.1. With only the radiative loss of a perfect absorber with that gap, the film's efficiency would be 31.2%.", "The shift exceeds the gap that it corrects, so the strength of the absorption near the edge is uncertain. In a magnet one shift for all transitions is crude, and those within an ion's own shell, which colour many such crystals, are missing.", "HSE06 can hold up moments and open a false gap in a compound of a 4d or 5d metal that is really a metal, as many ruthenates and molybdates are.", "The remaining notes are on the crystal's structure and ground state.", "In r²SCAN, a gap as narrow as this crystal's is often half the real one, or less."]}, "run_times": {"this_property": ["HSE06 single point with band energies, 2 runs (24 atoms, 18 k-points, spin-polarised): 39 s (bands at 7 k-points) and 2.0 min (bands at 11 k-points) on 16 vCPUs.", "PBEsol+U single point (24 atoms, 8 k-points, spin-polarised): 16 s on 4 vCPUs (Intel Xeon).", "HSE06 single point (24 atoms, 18 k-points, spin-polarised): 33 s on 16 vCPUs (AMD EPYC).", "r²SCAN single point with independent-particle optics (24 atoms, 240 k-points, 120-point k-mesh for the optics, 241 bands, k·p interpolation between the k-points, spin-polarised): 1.8 min on 16 vCPUs (AMD EPYC).", "r²SCAN single point with independent-particle optics (24 atoms, 240 k-points, 1 k-point for the optics, 69 empty bands, spin-polarised): 66 s on 16 vCPUs (AMD EPYC).", "Together these used 98 vCPU-minutes."]}}